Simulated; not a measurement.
{"formula": "Hf3TiO8", "space_group": "P-1", "property": "barrier to an ion's migration", "of": {"ion": "O", "charge": -2, "mechanism": "vacancy", "path": "the easiest that leads in all three directions"}, "method": {"name": "r²SCAN in a supercell, on paths from nudged elastic bands in the learned potential PET-MAD", "program": "The DFT code, with UPET 0.3.1 and ASE 3.30 for the paths", "known_error": "For doubly charged ions in crystals without moments we have compared only four barriers with measurements, which plain r²SCAN missed by 0.1 to 0.3 eV, three of them too low."}, "notes": ["The barrier is the least energy, above the lowest form of one isolated vacancy, at which the hops that were found join into one network in three directions. The energy to make the vacancy, its binding to other defects, and zero-point motion are left out.", "The supercell has 96 atoms and repeats every 10.5 Å, with the crystal's lattice held. The vacancy is made by removing O²⁻, against a uniform background charge, so no polaron goes with it.", "The potential's own values come from structures that the learned potential PET-MAD relaxed and DFT didn't. The potential was trained on r²SCAN, and has no notion of charge.", "An element's sites are numbered in the order in which the structure lists them.", "Fixed settings of the search for hops, unless a run says otherwise: BFGS relaxes the defect's forms to 0.015 eV/Å or for 150 steps, whichever comes first. A band starts with 5 to 9 images between its ends, and has springs of 1 eV/Å² and the improved tangent. FIRE moves it to 0.3 eV/Å or for 25 steps, and then, with its top image climbing and looser limits for the others, to 0.04 eV/Å or for 80 steps. A band that passes a resting place is split there. A top image that hasn't settled is then moved on its own, by BFGS. A hop is given up if its ends relax to other places, if over 0.12 eV/Å is left on its top image, or if an atom jumps over 2.2 Å between images. In a larger cell BFGS relaxes each form and saddle to 0.01 eV/Å or for 110 steps, with a saddle kept from moving along its band. Any band still running 120 minutes into the search is stopped, and so is any relaxation at 180 minutes.", "Fixed settings of DFT's correction of a hop: it takes up to 10 quasi-Newton steps, which start from the potential's force constants and move no atom over 0.2 Å. They end once the next is predicted to change the energy by under 0.02 eV, or 0.06 after the last that is allowed, and that change is added. A saddle whose first forces reach 0.15 eV/Å (rms) is also tested by a step off it, if any step is left.", "The values leave out spin–orbit coupling.", "The remaining notes are on the crystal's structure and ground state.", "In a wide-gap oxide of Ti, V, Nb, Ta, Mo or W, the gap in r²SCAN is typically 0 to 15% below the measured edge of absorption, by our tests."], "caution": "Some of these results are doubtful; see the notes after them.", "values": {"barrier_in_all_three_directions_eV": 0.97, "hops_calculated_in_DFT": [{"between": "O7 and O1", "length_Å": 2.45, "saddle_above_the_lowest_form_eV": 0.75}, {"between": "O7 and O5", "length_Å": 2.77, "saddle_above_the_lowest_form_eV": 0.76}, {"between": "O6 and O4", "length_Å": 2.55, "saddle_above_the_lowest_form_eV": 0.81}, {"between": "O5 and O3", "length_Å": 2.51, "saddle_above_the_lowest_form_eV": 0.81}, {"between": "O7 and O5", "length_Å": 2.67, "saddle_above_the_lowest_form_eV": 0.82}, {"between": "O4 and O3", "length_Å": 2.56, "saddle_above_the_lowest_form_eV": 0.84}, {"between": "O2 and O2", "length_Å": 2.53, "saddle_above_the_lowest_form_eV": 0.85}, {"between": "O8 and O2", "length_Å": 2.58, "saddle_above_the_lowest_form_eV": 0.86}, {"between": "O8 and O6", "length_Å": 2.78, "saddle_above_the_lowest_form_eV": 0.94}, {"between": "O1 and O1", "length_Å": 2.57, "saddle_above_the_lowest_form_eV": 0.97}], "energy_above_the_lowest_form_eV": {"O7": 0.0, "O8": 0.03, "O5": 0.23, "O6": 0.35, "O4": 0.6, "O2": 0.62, "O3": 0.62, "O1": 0.69}, "neighbours_of_the_moving_ion": {"at_the_limiting_saddle": "2 Hf at 1.95 Å and 6 O at 2.70 to 2.97 Å", "nearest_other_atom_there": "Ti at 3.07 Å", "nearest_Hf_there_had_they_not_moved": "1.72 Å", "nearest_Hf_when_it_is_on_its_lattice_site": "3 at 2.10 to 2.24 Å"}, "by_the_learned_potential_alone": {"barrier_in_all_three_directions_without_size_correction_eV": 1.1, "energies_along_the_limiting_hop_without_size_correction_eV": [0.76, 0.87, 1.03, 1.1, 1.01, 0.86, 0.77], "limiting_hop_bows_by_Å": 0.0}}, "structure": {"cell": {"a": 5.044, "b": 5.26, "c": 10.203, "alpha": 90.66, "beta": 90.83, "gamma": 99.17}, "sites": [["Hf", "2i", 0.2154, 0.2859, 0.4804], ["Hf", "2i", 0.2183, 0.2916, 0.9786], ["Hf", "2i", 0.2201, 0.794, 0.7704], ["Ti", "2i", 0.2484, 0.7938, 0.2731], ["O", "2i", 0.0391, 0.0346, 0.6243], ["O", "2i", 0.0505, 0.0217, 0.1219], ["O", "2i", 0.0613, 0.533, 0.6248], ["O", "2i", 0.0633, 0.5293, 0.1342], ["O", "2i", 0.4273, 0.6471, 0.407], ["O", "2i", 0.426, 0.6567, 0.9168], ["O", "2i", 0.4337, 0.137, 0.3383], ["O", "2i", 0.4449, 0.16, 0.8323]], "relaxed_in": "r²SCAN", "starting_structure": "an ordered model of a disordered alloy, made by putting other elements into a structure from the Materials Project or the Crystallography Open Database and relaxing it with the learned potential PET-OMat"}, "ground_state": {"method": "r²SCAN", "program": "dft", "energy_above_hull_meV_per_atom": 27, "magnetic_order": "none"}, "notes_on_the_results": {"notes": ["As the potential relaxes it in this supercell, without DFT, the vacancy is lowest at O7. It is 0.05 eV higher at O8, 0.23 eV higher at O5, 0.40 eV higher at O6 and 0.67 eV higher at O3.", "The path also needs 1 other kind of hop, with a lower saddle, which this calculation left to the potential.", "The barrier isn't corrected for the strain between the defect and its periodic copies, which is often worth 0.1 eV. The potential's correction, from a cell of 288 atoms (14.2 Å), wasn't applied, since its energies, on structures that it relaxed and DFT didn't, shift there against each other by up to 0.12 eV, which for an anion's vacancy may come from a change of its charge in the potential, and not from strain.", "On the potential's vacancy and saddle, r²SCAN found forces of 0.10 eV/Å (rms). Relaxing them in r²SCAN moved atoms by up to 0.03 Å. That took 1 step for the vacancy and 1 step for the saddle.", "The easiest path, which crosses the crystal along b, takes 0.82 eV, by a calculation that rests partly on structures which only the potential relaxed.", "In the supercell the potential has 0.79 eV for the saddle that limits its own easiest path, and on the same structures, with no atom moved, a second potential, PET-OMat, has 0.80 eV.", "The search follows a limited number of forms and hops, and can miss a lower path. Of 54 candidate hops, 13 were followed to a saddle."]}, "run_times": {"this_property": ["The learned potential PET-MAD, relaxations and nudged elastic bands for a vacancy's hops (95 atoms, at least 13 paths, minima and saddles relaxed again with 287 atoms): 11 min on 16 vCPUs (AMD EPYC).", "The learned potential PET-MAD, finite-difference Hessian to precondition DFT's steps, 18 runs (95 atoms): 69 s to 3.2 min each on 4 vCPUs, summing to 46 min.", "r²SCAN single point, 36 runs (95 atoms, 1 k-point, charged cell): 32 to 56 s each on 4 vCPUs (AMD EPYC), summing to 25 min.", "Together these used 7.7 vCPU-hours."]}}